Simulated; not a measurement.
{"formula": "BaSrGe3", "space_group": "Cmmm", "property": "Bader charges", "method": {"name": "r²SCAN, with Bader's analysis of the density", "program": "our DFT code", "known_error": "In our tests on over 100 crystals, our DFT code's and VASP's mean charges of an element differed by 0.01 e in the median, and by about 0.3 e at most, in perchlorates, where our DFT code's match a calculation with all the electrons."}, "notes": ["Sites are numbered by element in the order of the structure's list, and are given only where an element's atoms differ by 0.05 e or more.", "A Bader charge is not an oxidation state: in a salt it's usually smaller, and in an alloy it also counts how the atoms share the space.", "Our own script averages the atoms' charges, and gives any maximum of the density on a bond between two like atoms of a non-metal or metalloid to those atoms.", "Electrons between the atoms, as in an electride, count as an atom's unless the density has a maximum there."], "values": {"mean_charges_e": {"Ba": 1.25, "Sr": 1.42, "Ge": -0.89}, "charges_of_unlike_sites_e": {"Ba1": 1.2, "Ba2": 1.3}, "mean_basin_volumes_Å3": {"Ba": 28.5, "Sr": 22.8, "Ge": 34.6}}, "structure": {"cell": {"a": 9.097, "b": 15.071, "c": 4.525}, "sites": [["Ba", "2a", 0, 0, 0], ["Ba", "2b", 0.5, 0, 0], ["Sr", "4e", 0.25, 0.25, 0], ["Ge", "4j", 0, 0.1688, 0.5], ["Ge", "8q", 0.239, 0.0843, 0.5]], "relaxed_in": "r²SCAN", "starting_structure": "a calculated one from the Alexandria database"}, "ground_state": {"method": "r²SCAN", "program": "our DFT code", "energy_above_hull_meV_per_atom": 91, "magnetic_order": "none"}, "notes_on_the_results": {"notes": ["The remaining notes are on the crystal's structure and ground state.", "Another structure of this formula, one from Alexandria in space group Cmcm, lies 37 meV per atom below the crystal."]}, "run_times": {"this_property": ["Our DFT code, r²SCAN single point with Bader charges (10 atoms, 288 k-points): 47 s on 4 vCPUs (Intel Xeon)."]}}